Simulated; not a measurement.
{"formula": "YbSe", "space_group": "Fm-3m", "property": "the band gap in LAK, TASK, mTASK or HLE17, semilocal stand-ins for a hybrid", "method": {"name": "a meta-GGA made for gaps, starting from the crystal as relaxed in r²SCAN+rVV10", "program": "VASP 6.6.1", "settings": {"functional": "mTASK"}, "in_general": "Each meta-GGA is self-consistent on the ground state's structure and magnetic order, without spin–orbit coupling. In our tests against measured gaps, mean errors for s–p semiconductors and wide-gap insulators were: TASK +0.1 and −0.5 eV, mTASK +0.4 and +0.5, LAK −0.2 and −2.4, HLE17 −0.3 and −1.7, and r²SCAN −0.6 and −2.5. All were low for oxides with empty d shells, and TASK averaged −0.7 in oxides and fluorides. VASP gives the levels, and our own scripts find the band edges. Any check in GPAW calls Libxc through a wrapper of our own for LAK and HLE17, and makes some of its PAW files afresh."}, "values": {"band_gap_in_mTASK_in_eV": null, "excess_of_the_least_direct_gap_over_the_band_gap_in_mTASK_in_eV": null}, "structure": {"cell": {"a": 5.783}, "sites": [["Yb", "4a", 0, 0, 0], ["Se", "4b", 0.5, 0.5, 0.5]], "relaxed_in": "r²SCAN+rVV10", "starting_structure": "a measured one from the Crystallography Open Database"}, "notes_on_the_results": {"notes": ["Band gap in mTASK, by VASP, on the structure that r²SCAN+rVV10 gave: not settled, since the electrons did not reach self-consistency. VASP's last run ended with a residual of 0.914 in the density, where under 0.02 is needed."]}, "run_times": {"this_calculation": ["VASP, mTASK ground state and band-edge search, with its SCF unconverged (2 atoms, 432 k-points): 13 min on 16 vCPUs (AMD EPYC)."]}}